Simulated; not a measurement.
{"formula": "Li4Y3USe8", "space_group": "R-3m", "property": "orbital make-up of the electronic states", "method": {"name": "r²SCAN, with Löwdin's projections of the states", "program": "our DFT code", "known_error": "In our tests on 61 crystals, our DFT code and VASP agreed within 0.05 eV on a centre and 1 point on a share nine times in ten, but another choice of orbitals often changes a share by 10 to 60% of itself, and typically moves a centre by 0.1 eV, or by 0.3 for an early metal's d and 0.7 for a metal's p."}, "notes": ["Our DFT code projects the states on free atoms' orbitals, made orthogonal by Löwdin's method, and our own script averages over energy, so counts and shares are approximate.", "A shell's centre is the mean energy of the middle 80% of its filled states, over all its element's atoms, and its marks are the means around their 10% and 90% points. Its count includes its share of the bonds, so a formally empty shell has one too.", "In reality the 5f states of U are much changed by spin–orbit coupling and by correlation, which are left out, so their figures are only a rough guide.", "The shares of the highest filled and the lowest empty state are means over any states that are degenerate with them. Those within 0.3 eV can differ, since a flatter band nearby can outweigh that state.", "The rest of the states lies in shells that aren't named, such as most elements' outer s, or in no orbital, as between the atoms. Most metals' empty p shells aren't projected on, so their neighbours' counts and shares take in part of that weight.", "The d shells of Y and U are wide enough to take in part of the neighbours' states, so their weight in the filled states can be too high.", "These states are calculated without spin–orbit coupling, which would split Se 4p, and could mix or swap the make-up of the band edges.", "The remaining notes are on the crystal's structure and ground state.", "A partly filled 5f shell has several states in r²SCAN, and a calculation can end in one that is up to 0.1 eV per atom above the lowest, with another gap and another ranking of the magnetic orders.", "The ground state's moments on uranium are the spins alone, without the orbital moments that spin–orbit coupling brings. The real moments on uranium, and their order, may be quite different, or they may vanish.", "r²SCAN puts the filled 5f levels of uranium too high and the empty ones too low, so the real gap may be much wider than r²SCAN's.", "The ground state's band edges weren't searched for again with spin–orbit coupling, so its gap with that may be too wide. The ground state's two gaps alone don't show whether spin–orbit coupling has inverted the bands.", "r²SCAN can choose the wrong magnetic order, or give one to a crystal that really has none."], "structure": {"cell": {"a": 8.192, "c": 19.524}, "sites": [["Li", "3a", 0, 0, 0], ["Li", "9e", 0.5, 0, 0], ["Y", "9d", 0.5, 0, 0.5], ["U", "3b", 0, 0, 0.5], ["Se", "6c", 0, 0, 0.2504], ["Se", "18h", 0.1633, 0.8367, 0.082]], "relaxed_in": "r²SCAN", "starting_structure": "a calculated one from the Alexandria database"}, "values": {"filled_shells": {"Y 4d": {"electrons_per_atom": 1.8, "centre_eV": null, "lower_mark_eV": null, "upper_mark_eV": -2.8}, "U 6d": {"electrons_per_atom": 2.0, "centre_eV": null, "lower_mark_eV": null, "upper_mark_eV": -3.0}, "U 5f": {"electrons_per_atom": 3.2, "centre_eV": -0.21, "lower_mark_eV": -2.2, "upper_mark_eV": 0.0}, "Se 4p": {"electrons_per_atom": 4.8, "centre_eV": -3.59, "lower_mark_eV": -4.9, "upper_mark_eV": -2.5}}, "shares_within_0.3_eV_of_the_valence_band_top_percent": {"U 5f": 92, "Y 4d": 4, "Se 4p": 3, "the rest": 1}, "shares_within_0.3_eV_of_the_conduction_band_bottom_percent": {"Y 4d": 62, "U 6d": 19, "Se 4p": 10, "U 5f": 2, "the rest": 8}, "shares_of_the_highest_filled_state_percent": {"U 5f": 94, "Se 4p": 4, "Y 4d": 1, "the rest": 1}, "shares_of_the_lowest_empty_state_percent": {"Y 4d": 66, "U 6d": 18, "Se 4p": 8, "the rest": 8}}, "ground_state": {"method": "r²SCAN", "program": "our DFT code", "energy_above_hull_meV_per_atom": 12, "magnetic_order": "antiferromagnetic"}, "notes_on_the_results": {"notes": ["Part of Y 4d lies far down, among the s bands, which pull its lower mark down to −12.1 eV, and can pull its centre too, which comes out at −4.52 eV, so neither is given as a value.", "Part of U 6d lies far down, among the s bands, which pull its lower mark down to −13.7 eV, and can pull its centre too, which comes out at −5.17 eV, so neither is given as a value.", "Energies are from the valence-band top, and states are counted down to −12 eV, or −17 for Y 4d, U 6d and Se 4p. A shell may have gaps between its marks, so its centre is a mean and needn't be a level. Weight in a distant band can pull a mark far out, and the centre too."]}, "run_times": {"this_property": ["Our DFT code, r²SCAN single point with density of states (32 atoms, 5×5×5 k-mesh, 9×9×9 k-mesh for the density of states, spin-polarised): 20 min on 32 vCPUs (Intel Xeon)."]}}